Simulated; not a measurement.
{"material": "Mo(110) on PtSi(210) (MnP structure)", "family": "metal films on ceramics with which they would react", "design": {"metal": "Mo(110)", "substrate": "PtSi(210)"}, "interface": "Mo(110) on PtSi(210) (MnP structure)", "metal_structure": "bcc", "model": "A clean film on a clean face, at 0 K. It is strained to a common cell with at least six of its atoms to a layer, and never to a smaller one or a multiple of that, even where the two lattices match, so it usually meets the face at many different sites. The work of adhesion is the work to part them, or twice the metal's surface energy if that is less. The contact angle follows from it by the Young–Dupré equation.", "method": "r²SCAN+rVV10 with PAW at 450 eV, in the DFT code. The learned potential PET-MAD searched for the face's reconstruction and the film's placing, and DFT relaxed the lowest that it found, with the ceramic's lower half held and the film's outer layers rigid. There is no dipole correction. Each material's crystal and surface energy, and an insulator's band edges, were calculated once beforehand, and aren't among this design's timed runs.", "check_against_measurements": {"summary": "This method failed its check. On 45 pairs that would react, changes in the work of adhesion were 1.3 J/m² from those of liquid drops, mostly read at second hand, where 0.45 was allowed and predicting none gives 0.94. Under half of the large changes had the right sign. The drops' works were divided by 0.78, for temperature. A real drop lies on the products of its reaction, while this film lies on the unreacted crystal. The angle was not scored, and the height and any barrier are unchecked.", "properties": {}}, "work_of_adhesion_J_per_m2": 3.64, "work_to_part_J_per_m2": 3.64, "work_to_part_before_sides_relax_J_per_m2": 4.71, "work_to_part_by_PET_MAD_J_per_m2": 3.05, "given_back_as_sides_relax_J_per_m2": {"film": 0.19, "ceramic": 0.88}, "contact_angle_degrees": 85, "metal_surface_energy_J_per_m2": 3.37, "ceramic_surface_energy_mean_of_both_faces_J_per_m2": 1.63, "first_layer_above_highest_ceramic_atom_angstrom": 2.05, "first_layer_to_nearest_ceramic_atom": {"Mo–Si": {"least_angstrom": 2.51, "mean_angstrom": 2.79, "film_atoms": 16, "film_atoms_near_the_least": 12, "near_means_within_angstrom": 0.35}, "Mo–Pt": {"least_angstrom": 2.59, "mean_angstrom": 2.76, "film_atoms": 16, "film_atoms_near_the_least": 15, "near_means_within_angstrom": 0.35}}, "in_the_top_angstrom_of_a_cell_of_the_bare_face": "2 Si and 2 Pt", "area_angstrom2": 108.2, "film_principal_strains": [0.0004, -0.0322], "angle_as_laid_between_film_shortest_in_plane_bond_and_face_shortest_repeat_degrees": 12.4, "k_mesh": [3, 3, 1], "crystals": ["PtSi is indexed in Pnma, with a = 5.602 Å, b = 3.598 Å, c = 5.934 Å, as DFT relaxed it. It started from the Crystallography Open Database's entry 2106969, which PET-MAD relaxed first."], "structure_relaxed_by_PET_MAD": {"cell_angstrom": [[-9.12, 5.934, 0.0], [-9.12, -5.934, 0.0], [0.0, 0.0, 27.782]], "elements": ["Si", "Si", "Si", "Si", "Pt", "Pt", "Pt", "Pt", "Pt", "Pt", "Pt", "Pt", "Si", "Si", "Si", "Si", "Si", "Si", "Si", "Si", "Pt", "Pt", "Pt", "Pt", "Pt", "Pt", "Pt", "Pt", "Si", "Si", "Si", "Si", "Si", "Si", "Si", "Si", "Pt", "Pt", "Pt", "Pt", "Pt", "Pt", "Pt", "Pt", "Si", "Si", "Si", "Si", "Si", "Si", "Si", "Si", "Pt", "Pt", "Pt", "Pt", "Pt", "Pt", "Pt", "Pt", "Si", "Si", "Si", "Si", "Mo", "Mo", "Mo", "Mo", "Mo", "Mo", "Mo", "Mo", "Mo", "Mo", "Mo", "Mo", "Mo", "Mo", "Mo", "Mo", "Mo", "Mo", "Mo", "Mo", "Mo", "Mo", "Mo", "Mo", "Mo", "Mo", "Mo", "Mo", "Mo", "Mo", "Mo", "Mo", "Mo", "Mo", "Mo", "Mo", "Mo", "Mo", "Mo", "Mo", "Mo", "Mo", "Mo", "Mo", "Mo", "Mo", "Mo", "Mo", "Mo", "Mo", "Mo", "Mo", "Mo", "Mo", "Mo", "Mo", "Mo", "Mo", "Mo", "Mo", "Mo", "Mo", "Mo", "Mo"], "positions_angstrom": [[-10.449, -2.23, 5.5], [-10.449, 3.705, 5.5], [-15.008, -0.741, 5.501], [-5.888, -0.741, 5.501], [-12.626, -1.153, 5.881], [-3.506, -1.153, 5.881], [-8.067, 4.117, 5.883], [-8.067, -1.817, 5.883], [-4.966, 1.045, 6.846], [-14.086, 1.045, 6.846], [-9.526, -4.015, 6.846], [-9.526, 1.92, 6.846], [-2.42, 0.64, 6.981], [-11.54, 0.64, 6.981], [-6.98, 2.326, 6.982], [-6.98, -3.608, 6.982], [-8.96, 5.568, 7.447], [-8.96, -0.367, 7.447], [-13.519, -2.604, 7.444], [-4.399, -2.604, 7.444], [-15.451, -1.231, 8.015], [-6.331, -1.231, 8.015], [-10.893, -1.738, 8.015], [-10.893, 4.196, 8.015], [-7.828, 1.145, 8.986], [-7.828, -4.789, 8.986], [-3.268, 1.822, 8.986], [-12.389, 1.822, 8.986], [-5.278, 0.489, 9.333], [-14.399, 0.489, 9.333], [-9.838, -3.456, 9.333], [-9.838, 2.478, 9.333], [-7.23, 3.473, 9.833], [-7.294, -2.422, 9.79], [-11.785, -0.507, 9.828], [-2.734, -0.509, 9.799], [-9.245, -1.172, 10.209], [-9.281, 4.653, 10.324], [-13.732, -1.778, 10.125], [-4.748, -1.633, 10.444], [-10.745, -4.824, 11.089], [-10.768, 1.17, 11.158], [-6.16, 1.836, 11.146], [-15.351, 1.875, 11.049], [-8.236, 0.606, 11.474], [-17.305, 0.543, 11.472], [-12.666, -3.411, 11.468], [-12.89, 2.307, 11.446], [-14.963, -0.677, 13.514], [-5.569, -0.595, 12.75], [-10.251, -2.196, 13.352], [-10.305, 3.476, 12.283], [-12.645, -1.739, 13.215], [-3.423, -1.859, 13.086], [-8.191, 4.638, 13.046], [-8.05, -1.12, 13.095], [-4.539, 1.502, 13.372], [-14.043, 1.569, 13.395], [-9.252, 1.593, 13.417], [-9.291, -4.417, 13.331], [-2.32, 0.278, 13.373], [-11.767, 0.535, 13.447], [-6.844, 2.571, 13.418], [-7.158, -3.287, 13.189], [-26.79, -0.228, 15.596], [-24.495, -1.72, 15.271], [-24.017, 0.85, 15.624], [-22.121, -3.219, 15.569], [-21.737, -0.588, 15.542], [-21.022, 1.995, 15.449], [-19.921, -4.698, 15.675], [-19.446, -2.094, 15.12], [-18.844, 0.4, 15.63], [-27.272, -2.789, 15.54], [-17.114, -3.585, 15.648], [-16.535, -1.047, 15.606], [-25.071, -4.418, 15.493], [-14.247, -2.488, 15.489], [-22.737, -5.87, 15.605], [-29.592, -1.349, 15.61], [-28.173, -0.826, 17.823], [-25.882, -2.32, 17.743], [-25.342, 0.263, 17.78], [-23.644, -3.765, 17.735], [-23.066, -1.201, 17.751], [-22.5, 1.418, 17.754], [-21.368, -5.274, 17.825], [-20.785, -2.655, 17.767], [-20.229, -0.1, 17.741], [-19.627, 2.519, 17.79], [-18.511, -4.13, 17.842], [-17.952, -1.57, 17.798], [-17.375, 1.022, 17.798], [-15.638, -3.036, 17.838], [-15.075, -0.457, 17.795], [-12.781, -1.962, 17.782], [-26.772, -0.268, 20.059], [-24.492, -1.752, 20.059], [-23.922, 0.845, 20.059], [-22.212, -3.235, 20.059], [-21.642, -0.639, 20.059], [-21.072, 1.957, 20.059], [-19.932, -4.719, 20.059], [-19.362, -2.122, 20.059], [-18.792, 0.474, 20.059], [-27.342, -2.864, 20.059], [-17.082, -3.606, 20.059], [-16.512, -1.01, 20.059], [-25.062, -4.348, 20.059], [-14.232, -2.493, 20.059], [-22.782, -5.831, 20.059], [-29.622, -1.381, 20.059], [-28.197, -0.824, 22.282], [-25.917, -2.308, 22.282], [-25.347, 0.288, 22.282], [-23.637, -3.791, 22.282], [-23.067, -1.195, 22.282], [-22.497, 1.401, 22.282], [-21.357, -5.275, 22.282], [-20.787, -2.679, 22.282], [-20.217, -0.082, 22.282], [-19.647, 2.514, 22.282], [-18.507, -4.162, 22.282], [-17.937, -1.566, 22.282], [-17.367, 1.03, 22.282], [-15.657, -3.05, 22.282], [-15.087, -0.453, 22.282], [-12.807, -1.937, 22.282]]}, "structure_relaxed_by_DFT": {"cell_angstrom": [[-9.12, 5.934, 0.0], [-9.12, -5.934, 0.0], [0.0, 0.0, 27.782]], "elements": ["Si", "Si", "Si", "Si", "Pt", "Pt", "Pt", "Pt", "Pt", "Pt", "Pt", "Pt", "Si", "Si", "Si", "Si", "Si", "Si", "Si", "Si", "Pt", "Pt", "Pt", "Pt", "Pt", "Pt", "Pt", "Pt", "Si", "Si", "Si", "Si", "Si", "Si", "Si", "Si", "Pt", "Pt", "Pt", "Pt", "Pt", "Pt", "Pt", "Pt", "Si", "Si", "Si", "Si", "Si", "Si", "Si", "Si", "Pt", "Pt", "Pt", "Pt", "Pt", "Pt", "Pt", "Pt", "Si", "Si", "Si", "Si", "Mo", "Mo", "Mo", "Mo", "Mo", "Mo", "Mo", "Mo", "Mo", "Mo", "Mo", "Mo", "Mo", "Mo", "Mo", "Mo", "Mo", "Mo", "Mo", "Mo", "Mo", "Mo", "Mo", "Mo", "Mo", "Mo", "Mo", "Mo", "Mo", "Mo", "Mo", "Mo", "Mo", "Mo", "Mo", "Mo", "Mo", "Mo", "Mo", "Mo", "Mo", "Mo", "Mo", "Mo", "Mo", "Mo", "Mo", "Mo", "Mo", "Mo", "Mo", "Mo", "Mo", "Mo", "Mo", "Mo", "Mo", "Mo", "Mo", "Mo", "Mo", "Mo", "Mo", "Mo"], "positions_angstrom": [[-10.449, -2.23, 5.5], [-10.449, 3.705, 5.5], [-15.008, -0.741, 5.501], [-5.888, -0.741, 5.501], [-12.626, -1.153, 5.881], [-3.506, -1.153, 5.881], [-8.067, 4.117, 5.883], [-8.067, -1.817, 5.883], [-4.966, 1.045, 6.846], [-14.086, 1.045, 6.846], [-9.526, -4.015, 6.846], [-9.526, 1.92, 6.846], [-2.42, 0.64, 6.981], [-11.54, 0.64, 6.981], [-6.98, 2.326, 6.982], [-6.98, -3.608, 6.982], [-8.96, 5.568, 7.447], [-8.96, -0.367, 7.447], [-13.519, -2.604, 7.444], [-4.399, -2.604, 7.444], [-15.451, -1.231, 8.015], [-6.331, -1.231, 8.015], [-10.893, -1.738, 8.015], [-10.893, 4.196, 8.015], [-7.828, 1.145, 8.986], [-7.828, -4.789, 8.986], [-3.268, 1.822, 8.986], [-12.389, 1.822, 8.986], [-5.278, 0.489, 9.333], [-14.399, 0.489, 9.333], [-9.838, -3.456, 9.333], [-9.838, 2.478, 9.333], [-7.218, 3.474, 9.837], [-7.301, -2.421, 9.791], [-11.79, -0.519, 9.849], [-2.711, -0.506, 9.798], [-9.247, -1.175, 10.217], [-9.245, 4.689, 10.246], [-13.745, -1.781, 10.143], [-4.7, -1.691, 10.328], [-10.724, -4.811, 11.06], [-10.727, 1.172, 11.143], [-6.131, 1.817, 11.129], [-15.329, 1.871, 11.024], [-8.201, 0.586, 11.433], [-17.267, 0.531, 11.448], [-12.646, -3.413, 11.447], [-12.854, 2.306, 11.427], [-14.957, -0.708, 13.445], [-5.509, -0.576, 12.504], [-10.189, -2.176, 13.18], [-10.26, 3.48, 12.212], [-12.602, -1.74, 13.179], [-3.364, -1.819, 12.997], [-8.171, 4.619, 12.98], [-7.905, -1.093, 13.097], [-4.527, 1.485, 13.354], [-14.033, 1.534, 13.336], [-9.13, 1.633, 13.346], [-9.276, -4.4, 13.286], [-2.33, 0.331, 13.323], [-11.764, 0.526, 13.39], [-6.793, 2.613, 13.433], [-7.128, -3.297, 13.181], [-26.79, -0.227, 15.539], [-24.482, -1.756, 15.378], [-24.015, 0.818, 15.588], [-22.146, -3.216, 15.492], [-21.725, -0.585, 15.468], [-21.03, 1.993, 15.421], [-19.911, -4.668, 15.584], [-19.428, -2.11, 15.123], [-18.835, 0.404, 15.58], [-27.306, -2.784, 15.498], [-17.137, -3.6, 15.65], [-16.548, -1.043, 15.537], [-25.085, -4.413, 15.452], [-14.235, -2.503, 15.459], [-22.724, -5.882, 15.549], [-29.575, -1.355, 15.535], [-28.18, -0.819, 17.76], [-25.898, -2.326, 17.702], [-25.357, 0.269, 17.753], [-23.63, -3.79, 17.689], [-23.073, -1.207, 17.702], [-22.505, 1.413, 17.69], [-21.37, -5.276, 17.755], [-20.785, -2.662, 17.712], [-20.232, -0.088, 17.689], [-19.638, 2.518, 17.726], [-18.518, -4.138, 17.794], [-17.956, -1.572, 17.743], [-17.374, 1.017, 17.726], [-15.647, -3.035, 17.778], [-15.082, -0.459, 17.728], [-12.79, -1.952, 17.724], [-26.777, -0.27, 19.975], [-24.497, -1.754, 19.975], [-23.927, 0.842, 19.975], [-22.217, -3.237, 19.975], [-21.647, -0.641, 19.975], [-21.077, 1.955, 19.975], [-19.937, -4.721, 19.975], [-19.367, -2.125, 19.975], [-18.797, 0.472, 19.975], [-27.347, -2.866, 19.975], [-17.087, -3.608, 19.975], [-16.517, -1.012, 19.975], [-25.067, -4.35, 19.975], [-14.236, -2.496, 19.975], [-22.787, -5.834, 19.975], [-29.627, -1.383, 19.975], [-28.202, -0.826, 22.198], [-25.922, -2.31, 22.198], [-25.352, 0.286, 22.198], [-23.642, -3.794, 22.198], [-23.072, -1.197, 22.198], [-22.502, 1.399, 22.198], [-21.362, -5.277, 22.198], [-20.792, -2.681, 22.198], [-20.222, -0.085, 22.198], [-19.652, 2.512, 22.198], [-18.512, -4.164, 22.198], [-17.942, -1.568, 22.198], [-17.372, 1.028, 22.198], [-15.662, -3.052, 22.198], [-15.092, -0.456, 22.198], [-12.812, -1.939, 22.198]]}, "notes_on_the_results": {"warnings": ["The ceramic itself would cleave for less than the work of adhesion, at 3.26 J/m².", "In every placing that PET-MAD tried, some atom left its layer, so this interface is not abrupt.", "By PET-MAD's energies of known phases, these two would react, by 0.11 eV an atom. This is their contact before any new phase has grown."]}, "run_times": ["search of a film's placings with PET-MAD (128 atoms): 203 s on 16 vCPUs (AMD EPYC).", "r²SCAN+rVV10 relaxation of a slab, 6 runs (64 to 128 atoms): 91 to 1,433 s each on 16 vCPUs (Intel Xeon)."]}